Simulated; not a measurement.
{"formula": "Cu3Si", "space_group": "Imm2", "property": "electron–phonon coupling and superconductivity", "method": {"name": "Harmonic phonons and their coupling to the electrons by linear response in r²SCAN, without spin–orbit coupling, and then the isotropic Eliashberg equations, with an assumed μ* of 0.13, the conventional value (arXiv:cond-mat/9604124), which we take at the phonons' root mean square energy", "program": "dft", "known_error": "In our tests on 39 superconductors it gave 0.3 to 5.5 times the measured transition temperature, and typically 1.3 times, on 20 its λ was typically 1.5 times the value inferred from experiment, and a few metals that hardly superconduct, or don't, got transitions of up to 12 K."}, "notes": ["The mesh of phonons stands for a supercell 11 Å wide. The electrons' smearing of 0.4 eV, with which the phonons were calculated, can hide a weak charge-density wave. For the sums over the Fermi surface, the phonons and their coupling were interpolated onto a much denser mesh.", "With an eighth of the points on the mesh for the Fermi surface, λ comes out within 1%. The full mesh's density of states is within 3% of the converged one. The phonons' own mesh wasn't refined. At q = (0, 0.5, 0.5) and q = (0.5, 0, 0.5) in the reciprocal axes of the cell that is given, where a distortion would double the primitive cell, the phonons are merely interpolated, so an instability there could be missed.", "A transition temperature of zero means that none was found down to 0.1 K."], "caution": "The crystal's structure or ground state is in some doubt; see the notes after the results.", "structure": {"cell": {"a": 2.636, "b": 8.103, "c": 4.37}, "sites": [["Cu", "2a", 0, 0, 0], ["Cu", "4d", 0, 0.2455, 0.3454], ["Si", "2b", 0, 0.5, 0.004]], "relaxed_in": "r²SCAN", "starting_structure": "a calculated one from the Alexandria database"}, "values": {"electron_phonon_coupling_lambda": 0.29, "lambda_by_the_element_that_moves": {"Cu": 0.2, "Si": 0.09}, "three_lowest_branches_share_of_lambda_percent": 38, "most_strongly_coupled_share_of_the_zone_that_gives_half_of_lambda_percent": 42, "superconducting_temperature_K": 0.0, "superconducting_temperature_at_other_mu_star_K": {"0.10": 0, "0.16": 0}, "superconducting_temperature_anisotropic_K": 0.0, "sommerfeld_coefficient_with_phonon_enhancement_mJ_per_K2_per_mol_of_formula_units": 2.9, "states_of_both_spins_at_fermi_level_per_eV_per_atom": 0.24, "plasma_energy_eV": 7.3, "root_mean_square_fermi_speed_1e6_m_per_s": 1.0, "coupling_weighted_logarithmic_mean_phonon_energy_meV": 19, "coupling_weighted_root_mean_square_phonon_energy_meV": 24, "lambda_times_mean_square_phonon_energy_meV2": 170, "phonon_energy_below_which_half_of_lambda_lies_meV": 20, "highest_phonon_energy_meV": 42}, "ground_state": {"method": "r²SCAN", "program": "dft", "energy_above_hull_meV_per_atom": 62, "magnetic_order": "none"}, "notes_on_the_results": {"notes": ["The remaining notes are on the crystal's structure and ground state.", "Another structure of this formula, one built by analogy in space group Pmmn, lies 50 meV per atom below the crystal."]}, "run_times": {"this_property": ["r²SCAN single point (4 atoms, 192 k-points): 7 s on 4 vCPUs (Intel Xeon).", "r²SCAN relaxation (4 atoms, 960 k-points, 6 steps): 22 s on 4 vCPUs (Intel Xeon).", "r²SCAN relaxation (4 atoms, 5,184 k-points, 6 steps): 11 s on 16 vCPUs (AMD EPYC).", "r²SCAN DFPT electron–phonon coupling with its ground state, Boltzmann resistivity and Eliashberg equations (4 atoms, 972 k-points, 36-point q-mesh, 18,432-point fine k- and q-mesh): 23 min on 60 vCPUs (Intel Xeon).", "Together these used 23 vCPU-hours."]}}